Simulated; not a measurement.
{"formula": "CaAg4F6", "space_group": "P1", "property": "Seebeck coefficient against doping and temperature", "of": {"carriers": "electrons"}, "method": {"name": "Boltzmann equation at a constant relaxation time, on HSE06's bands with spin–orbit coupling, as our own script fitted them to its levels and r²SCAN's", "program": "The DFT code and BoltzTraP2 26.3.1", "known_error": "In our only tests with gaps over 1 eV in r²SCAN, on three oxides and TiCoSb, whose gaps reach 2.2 eV, it fell short of all 14 measured coefficients, typically by a third."}, "notes": ["BoltzTraP2 interpolated the bands from 331 k-points that symmetry leaves distinct, and misses further points near the edges by about 1 meV.", "Each mass is that of one parabolic band with as many electrons and the same conductivity or Seebeck coefficient.", "The values without an axis are for grains of all orientations side by side. In so low a symmetry the axes are the conductivity's principal ones, which are found anew at each doping and temperature.", "While one sign of carrier conducts, the coefficient depends on how the relaxation time changes with energy, and not on its length. The second set of values has scattering in proportion to the density of states, which in doped crystals missed measurements by more, nearly always falling short, and sometimes had the wrong sign.", "The highest power factor is sought among the dopings of 10¹⁷ to 10²¹ per cm³ that give the coefficient the carriers' own sign, and leave the Fermi level within 0.5 eV of the gap.", "Doping only moves the Fermi level in the static crystal's bands, which is crude at 10²¹ per cm³. Phonon drag and polarons are left out, and whether the crystal can be so doped or so heated isn't calculated.", "The remaining notes are on the crystal's structure and ground state.", "r²SCAN puts Cu's and Ag's filled d levels too high, so such a compound's gap is typically 1 to 2 eV too narrow, and can close."], "caution": "Some of these results are doubtful; see the notes after them.", "values": {"net_doping_per_cm3": [1e+18, 1e+19, 1e+20, 1e+21], "seebeck_coefficient_microvolt_per_K": {"300 K": [-420, -228, -77, null], "600 K": [-511, -315, -137, null], "900 K": [-564, -367, -180, null]}, "seebeck_coefficient_with_scattering_by_density_of_states_microvolt_per_K": {"300 K": [-372, -185, -51, null], "600 K": [-462, -268, -99, null], "900 K": [-514, -318, -136, null]}, "seebeck_coefficient_by_axis_microvolt_per_K": {"best conducting": {"300 K": [-420, -228, -77, null], "600 K": [-510, -314, -136, null], "900 K": [-563, -366, -179, null]}, "second": {"300 K": [-421, -229, -78, null], "600 K": [-512, -316, -138, null], "900 K": [-566, -369, -182, null]}, "third": {"300 K": [-420, -228, -77, null], "600 K": [-510, -314, -136, null], "900 K": [-563, -366, -179, null]}}, "conductivity_over_relaxation_time_1e18_per_ohm_m_s": {"300 K": [0.049, 0.49, 4.7, null], "600 K": [0.048, 0.48, 4.7, null], "900 K": [0.047, 0.47, 4.6, null]}, "conductivity_over_relaxation_time_by_axis_1e18_per_ohm_m_s": {"best conducting": {"300 K": [0.055, 0.55, 5.3, null], "600 K": [0.053, 0.53, 5.2, null], "900 K": [0.052, 0.52, 5.1, null]}, "second": {"300 K": [0.05, 0.5, 4.9, null], "600 K": [0.049, 0.49, 4.8, null], "900 K": [0.048, 0.48, 4.8, null]}, "third": {"300 K": [0.042, 0.42, 4.0, null], "600 K": [0.041, 0.41, 4.0, null], "900 K": [0.04, 0.4, 3.9, null]}}, "fermi_level_above_the_conduction_band_bottom_eV": {"300 K": [-0.06, 0.01, 0.13, null], "600 K": [-0.18, -0.05, 0.11, null], "900 K": [-0.31, -0.13, 0.08, null]}, "conductivity_mass_in_electron_masses": {"300 K": [0.57, 0.57, 0.59, null], "600 K": [0.59, 0.59, 0.6, null], "900 K": [0.6, 0.6, 0.62, null]}, "seebeck_mass_in_electron_masses": {"300 K": [0.57, 0.57, 0.58, null], "600 K": [0.57, 0.57, 0.58, null], "900 K": [0.58, 0.58, 0.58, null]}, "highest_power_factor_over_relaxation_time_1e10_W_per_m_K2_s": {"300 K": 3.1, "600 K": 8.7, "900 K": 16}, "doping_at_that_power_factor_per_cm3": {"300 K": 4e+19, "600 K": 1e+20, "900 K": 2e+20}, "seebeck_coefficient_at_that_power_factor_microvolt_per_K": {"300 K": -133, "600 K": -132, "900 K": -137}, "gap_of_these_bands_eV": 2.35}, "structure": {"cell": {"a": 3.437, "b": 6.645, "c": 7.071, "alpha": 94.15, "beta": 100.74, "gamma": 92.84}, "sites": [["Ag", "1a", 0, 0, 0], ["Ag", "1a", -0.1061, 0.3175, 0.67], ["Ag", "1a", 0.5626, 0.6066, 0.9673], ["Ag", "1a", 0.6394, 0.2778, 0.2509], ["Ca", "1a", 0.3336, 0.808, 0.514], ["F", "1a", -0.1791, 0.0037, 0.4287], ["F", "1a", 0.0619, 0.3574, 1.0188], ["F", "1a", 0.4541, 0.0646, 0.7659], ["F", "1a", 0.2067, 0.7574, 0.1833], ["F", "1a", 0.2684, 0.4583, 0.4538], ["F", "1a", 0.9, 0.7034, 0.7103]], "relaxed_in": "r²SCAN", "starting_structure": "a calculated one from the Alexandria database"}, "ground_state": {"method": "r²SCAN", "program": "dft", "energy_above_hull_meV_per_atom": 52, "magnetic_order": "none"}, "notes_on_the_results": {"notes": ["The bands are r²SCAN's, corrected by a fit to HSE06's own levels at 48 k-points. Near the edges the fit misses a point that is left out of it by about 4 meV, on average.", "The bands have a gap of 2.35 eV, against a gap of 1.04 eV in r²SCAN with spin–orbit coupling.", "Within 0.3 eV of their bottom, the conduction bands have minima at Γ (one valley).", "A null Seebeck coefficient at one doping is where the Fermi level would lie over 0.5 eV beyond the gap, which wasn't calculated.", "The remaining notes are on the crystal's structure and ground state.", "The crystal's relaxation moved far from the starting structure."]}, "run_times": {"this_property": ["r²SCAN+SOC single point with band energies, 7 runs (11 atoms, 72 k-points): from 24 s (bands at 45 k-points) to 61 s (bands at 75 k-points) on 16 vCPUs (Intel Xeon), summing to 4.4 min.", "Gaussian-process model of a hybrid's correction to the bands, 3 runs: 2 s each on 4 vCPUs (Intel Xeon), summing to 6 s.", "HSE06+SOC single point with band energies, 2 runs (11 atoms, 32 k-points, light settings): 2.0 min (bands at 12 k-points) and 3.7 min (bands at 18 k-points) on 16 vCPUs (Intel Xeon).", "BoltzTraP2, band interpolation and Boltzmann transport (11 atoms, 26 bands, 331 irreducible k-points): 14 s on 4 vCPUs (Intel Xeon).", "BoltzTraP2, band interpolation and search for valleys (11 atoms, 26 bands, 331 irreducible k-points): 6 s on 4 vCPUs (Intel Xeon).", "Together these used 2.7 vCPU-hours."]}}